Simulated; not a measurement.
{"formula": "Co2(OH)3Br", "space_group": "C2/m", "property": "band gap", "method": {"name": "HSE06, without phonons or spin–orbit coupling", "program": "dft", "known_error": "In our tests on 44 magnetic insulators of 3d metals, HSE06 missed the measured gap, mostly an edge of absorption, by 0.7 eV on average, and was usually too wide."}, "notes": ["Excitations within a partly filled d shell can absorb light far below this gap.", "The remaining notes are on the crystal's structure and ground state.", "r²SCAN+U can choose the wrong magnetic order, or give one to a crystal that really has none.", "With a U, an order of the d orbitals can distort a crystal far more than it really does."], "caution": "The crystal's structure or ground state is in some doubt; see the notes after the results.", "values": {"band_gap_eV": 4.3, "gap_type": "direct", "valence_top_at": "Γ", "conduction_bottom_at": "Γ", "least_direct_gap_eV": 4.3, "sizes_of_the_largest_moments_within_atomic_spheres_μB": {"Co": 2.66}}, "structure": {"cell": {"a": 10.522, "b": 7.024, "c": 6.313, "beta": 117.56}, "sites": [["Co", "2a", 0, 0, 0], ["Co", "2c", 0, 0, 0.5], ["Co", "4e", 0.25, 0.25, 0], ["O", "4i", 0.2303, 0, 0.1526], ["O", "8j", 0.037, 0.1907, 0.7726], ["H", "4i", 0.2727, 0, 0.3249], ["H", "8j", 0.0279, 0.2978, 0.2709], ["Br", "4i", 0.2898, 0, 0.7078]], "relaxed_in": "r²SCAN+U (U = 2.3 eV on Co)", "starting_structure": "a calculated one from the Materials Cloud three-dimensional crystals database, as copied in the data set Massive Atomic Diversity"}, "ground_state": {"method": "r²SCAN+U", "program": "dft", "energy_above_hull_meV_per_atom": 0, "band_gap_eV": 3.02, "magnetic_order": "ferrimagnetic", "kind_of_order_is_decided_in_this_method": false}, "notes_on_the_results": {"notes": ["Both edges belong to the majority spin.", "The remaining notes are on the crystal's structure and ground state.", "The crystal's structure is within 0.1 Å of space group R-3m.", "The crystal's relaxation began in space group R-3m with 18 atoms in the primitive cell, and didn't keep that symmetry.", "The magnetic order is undecided, since the lowest states are too close to rank with confidence.", "The gap depends on the order: in r²SCAN+U and on the same k-points, another state, with opposed spins and no net moment, has a gap that is 0.24 eV wider."]}, "run_times": {"this_property": ["HSE06 single point with band energies (18 atoms, 3×3×3 k-mesh, bands at 5 k-points, spin-polarised): 48 s on 16 vCPUs (AMD EPYC)."]}}